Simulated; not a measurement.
{"formula": "CaAl2Si2O8", "space_group": "P-1", "property": "point defect", "of": {"defect": "Si vacancy", "site": ["Si", "2i", 0.0016, 0.4458, 0.2061]}, "method": {"name": "r²SCAN supercell at one k-point, searched from several starting structures in PBEsol, corrected for its size, and set against HSE06's band edges", "program": "VASP 6.6.1, with our DFT code for the band edges and the permittivity, and pydefect 0.10.1 for the correction"}, "notes": ["Charges from +2 to −4 were calculated, in a supercell of 104 atoms whose images lie 11.4 Å apart. There, at one mean-value k-point, away from Γ, VASP relaxed 61 defect structures with PBEsol, and then, with r²SCAN, the best at each charge that the defect held. A relaxation stops, often at its first step in the second functional, once it is predicted to gain under 4 meV more in the first or 8 meV in the second, and that gain is counted. One that runs out of steps may have up to 50 meV left. The size correction (after Kumagai and Oba) uses a static permittivity of 5.5 to 10.2 by axis. Of two sites it is on the one that is lowest at a charge of −4, by 0.20 eV in PBEsol. Its other charges were started only there, and on another site its levels may differ. Of the four sites that Si has, only three were calculated.", "Only the nearest neighbours are listed, so longer bonds may be left out.", "The remaining notes are on the crystal's structure and ground state.", "The gap in r²SCAN is typically 20 to 30% too narrow, by our tests."], "caution": "Some of these results are doubtful; see the notes after them.", "structure": {"cell": {"a": 8.149, "b": 8.765, "c": 9.474, "alpha": 89.68, "beta": 82.3, "gamma": 84.89}, "sites": [["Ca", "2i", 0.1892, 0.0816, 0.0767], ["Ca", "2i", 0.2677, 0.4224, 0.5], ["Al", "2i", 0.0238, 0.7778, 0.555], ["Al", "2i", 0.1114, 0.7278, 0.0475], ["Al", "2i", 0.3802, 0.4324, 0.8101], ["Al", "2i", 0.4997, 0.0598, 0.3112], ["Si", "2i", 0.0016, 0.4458, 0.2061], ["Si", "2i", 0.1064, 0.07, 0.706], ["Si", "2i", 0.4044, 0.7607, 0.4459], ["Si", "2i", 0.4762, 0.7462, 0.9544], ["O", "2i", 0.0066, 0.0651, 0.331], ["O", "2i", 0.0088, 0.7002, 0.8982], ["O", "2i", 0.026, 0.12, 0.8703], ["O", "2i", 0.0664, 0.3778, 0.3531], ["O", "2i", 0.089, 0.2071, 0.5901], ["O", "2i", 0.1337, 0.5592, 0.1377], ["O", "2i", 0.1828, 0.4658, 0.7539], ["O", "2i", 0.2282, 0.6983, 0.5108], ["O", "2i", 0.2924, 0.8255, 0.0217], ["O", "2i", 0.295, 0.0102, 0.7122], ["O", "2i", 0.3725, 0.9148, 0.3596], ["O", "2i", 0.3955, 0.2802, 0.9289], ["O", "2i", 0.4329, 0.1314, 0.1536], ["O", "2i", 0.4455, 0.5958, 0.8723], ["O", "2i", 0.4748, 0.2154, 0.4325], ["O", "2i", 0.4974, 0.3887, 0.6414]], "relaxed_in": "r²SCAN", "starting_structure": "a calculated one from the Materials Project"}, "values": {"stable_charges": null, "transition_levels": null, "formation_energy_with_fermi_level_at_valence_band_top_eV": null, "formation_energy_with_fermi_level_in_mid_gap_eV": null}, "ground_state": {"method": "r²SCAN", "program": "our DFT code", "energy_above_hull_meV_per_atom": 4, "magnetic_order": "none"}, "notes_on_the_results": {"notes": ["The band edges are HSE06's, by our DFT code, 6.7 eV apart. Aligned by the mean electrostatic potential, HSE06's valence-band top lies 0.84 eV below r²SCAN's, and its conduction-band bottom 0.27 eV above r²SCAN's, whose gap is 5.61 eV with the supercell's settings. Unless it is said below, a deep level stays put while those edges move, so its depth changes by that edge's shift.", "The defect's levels aren't settled, since at a charge of +2 and −2 a run didn't finish or didn't settle.", "The study goes on without counting those runs of the defect, so none of the numbers below is settled. As the Fermi level rises through the gap, the defect's charge goes from +2 to +1, then 0, then −1, then −2, then −4. (+2/+1) lies 0.51 eV above the valence-band top and 6.21 eV below the conduction-band bottom. (+1/0) lies 1.63 eV above the valence-band top and 5.09 eV below the conduction-band bottom. (0/−1) lies 2.34 eV above the valence-band top and 4.39 eV below the conduction-band bottom. (−1/−2) lies 2.58 eV above the valence-band top and 4.15 eV below the conduction-band bottom. (−2/−4) lies 4.30 eV above the valence-band top and 2.42 eV below the conduction-band bottom. It takes more than one electron at once (negative U), and there the charge −3 lies 0.30 eV higher.", "At a charge of −4, one Al atom nearby moves 1.5 Å towards the site, and then has 4 O at 1.71 to 1.81 Å, while 2 other Al atoms move 1.2 to 1.3 Å towards the site. At a charge of −2, one Al atom nearby moves 2.0 Å towards the site, and then has 5 O at 1.77 to 2.08 Å, while one other Al atom moves 1.4 Å towards the site, and two O have formed a bond of 1.50 Å. At a charge of −1, with one unpaired electron and 91% of the atoms' spin on two O, one Al atom nearby moves 2.1 Å towards the site, and then has 5 O at 1.77 to 2.00 Å, while one other Al atom moves 1.5 Å towards the site, and two O have formed a bond of 1.35 Å. At a charge of 0, one O atom nearby moves 1.9 Å, into the empty site, and then has 2 O at 1.46 Å. At a charge of +1, with one unpaired electron and 71% of the atoms' spin on two O, one O atom nearby moves 1.7 Å, into the empty site, and then has 2 O at 1.40 Å, while 2 other O atoms move 0.9 to 1.0 Å.", "Formation energy, not settled: 5.41 eV with the Fermi level in mid-gap (5.07 eV at the valence-band top and −6.16 eV at the conduction-band bottom), under the conditions of growth that favour the defect most, with a chemical potential, counted from the element at 0 K, of −6.86 eV for Si, in equilibrium with O₂ gas at 1000 K and 1 bar and solid SiO₂ from the Materials Project. Under the conditions that favour it least, it costs 6.86 eV more. Where the energy is below zero, the defect would form until it had moved the Fermi level. These energies put the crystal 4 meV per atom above its competing phases of other formulas, which is within the functional's error, so it is taken as level with them, which narrows the chemical potentials' range or fixes them.", "At a charge of −4 the defect can capture a hole from the valence-band top, which frees 4.00 eV. Its luminescence isn't settled, since its levels aren't, so these numbers are only for information. The atoms then move, by 10.1 amu^½ Å in mass-weighted distance, and give 1.08 eV to phonons, so the emission peaks at 2.92 eV. Of that relaxation, 0.55 eV is the correction for the cell's size, mostly for the ions' polarisation beyond it. The motion and its forces are only those within the cell. By the forces that set off that motion, the phonons' mean energy is 52 meV, and so the Huang–Rhys factor is 21. That makes the band 0.56 eV wide at half its height in the cold, and 0.64 eV at 300 K. The two states' parabolas cross 2.0 eV up, which is the classical barrier to capture without light. Any error in HSE06's gap passes into these energies. This capture is at the level (−3/−4), 4.00 eV above the valence-band top and 2.72 eV below the conduction-band bottom. That isn't among the levels above, since the state at a charge of −3 misses being stable by 0.30 eV where it comes nearest. In that state, with one unpaired electron and 77% of the atoms' spin on one O, one Al atom nearby moves 1.5 Å towards the site, and then has 4 O at 1.72 to 1.79 Å, while one other Al atom moves 1.3 Å towards the site.", "At a charge of +2, +1, 0 and −2 at least one starting structure didn't settle, or rearranged the whole cell, and is left out. It didn't settle on every site, so a lower one may have been missed. At a charge of −2 or above, the vacancy's holes can bond the anions around it in many ways. So further starting structures brought those anions together, or moved one towards the empty site. The most promising new structures, if any, were also relaxed in r²SCAN, and count where it finds them clearly lower. A still lower one isn't ruled out.", "Another form of this crystal is 4 meV per atom lower, so this one may be unstable to a distortion that this supercell can't hold."], "on_the_method": {"known_error": "This sort of defect wasn't checked systematically, but donors' levels deeper than 0.1 eV were 0.4 eV from measured ones on average, and anion vacancies' 0.6 eV; formation energies were 0.5 eV off for Schottky and Frenkel pairs, nearly all in halides, and a like calculation of neutral oxygen vacancies was 0.8 eV off."}}, "run_times": {"this_property": ["Our DFT code, r²SCAN single point (52 atoms, 16 k-points): 9 s on 16 vCPUs (AMD EPYC).", "Our DFT code, HSE06 single point (52 atoms, 12 k-points): 2.5 min on 32 vCPUs (AMD EPYC).", "Our DFT code, r²SCAN single point with band energies (52 atoms, 36 k-points, bands at 4 k-points): 17 s on 16 vCPUs (AMD EPYC).", "Our DFT code, r²SCAN DFPT Γ-point phonons, permittivity and Born charges with their ground state (52 atoms, 16 k-points, further k-points of its own for the field's response): 9 s on one H100 GPU.", "pydefect, finite-size charge corrections, 49 runs: 2 to 4 s each on 4 vCPUs, summing to 1.9 min.", "Its runs, timed or not, include those on the perfect crystal, and any on an element, but not those behind its hull of competing phases."]}}